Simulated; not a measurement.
{"formula": "Cu2MnSe4", "space_group": "Imma", "property": "magnetic moments under pressure", "method": {"name": "r²SCAN, from cells of slightly less and more volume with the shape and atoms relaxed, at 0 K", "program": "dft", "known_error": "In our tests of r²SCAN on three strongly magnetic metals, the net moment's fall with pressure was within 12% of the measured one in two of them, but three times too small in YFe₂, and in 29 crystals whose d ln m/d ln V was 1 or more, another meta-GGA found no magnetic order in half, and typically differed by a factor of two in the rest."}, "notes": ["The remaining notes are on the crystal's structure and ground state.", "Without a U, r²SCAN can turn an insulating sulfide or selenide with moments into a metal, as r²SCAN did GaV₄S₈ in our tests, though most such metals had no gap in HSE06 either.", "r²SCAN can give a metal moments that are too large, or that the real one lacks, and can choose the wrong order."], "structure": {"cell": {"a": 7.075, "b": 7.156, "c": 10.93}, "sites": [["Cu", "4a", 0, 0, 0], ["Cu", "4e", 0, 0.25, 0.6069], ["Mn", "4c", 0.25, 0.25, 0.25], ["Se", "8h", 0, 0.0086, 0.2541], ["Se", "8i", 0.2287, 0.25, 0.0189]], "relaxed_in": "r²SCAN", "starting_structure": "a calculated one from the Alexandria database"}, "values": {"log_moment_slope_with_log_volume": 0.68, "hydrostatic_bulk_modulus_GPa": 65.9}, "ground_state": {"method": "r²SCAN", "program": "dft", "energy_above_hull_meV_per_atom": 50, "magnetic_order": "ferromagnetic"}, "notes_on_the_results": {"notes": ["With 2% less and more volume (steps of 0.02 in ln V), and the shape and atoms relaxed, in the same magnetic order, the pressure changes by +1.39 and −1.25 GPa, which is a bulk modulus of 65.9 GPa. Each 1% of volume changes a by 0.15%, b by 0.20% and c by 0.65%.", "The integral of the spin density's size, which is 0.63 μB per atom, changes by −1.56% when squeezed and by +1.17% when stretched, so d ln m/d ln V is 0.68. The net moment changes by −0.035 and +0.045 μB per formula unit."]}, "run_times": {"this_property": ["r²SCAN relaxation in a fixed cell, 6 runs (14 atoms, 300 k-points, spin-polarised): from 48 s (3 steps) to 86 s (4 steps) on 16 vCPUs (Intel Xeon), summing to 6.3 min."]}}